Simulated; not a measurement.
{"material": "amorphous Al₀.₉Hf₀.₁O₁.₅₅ on monolayer MoTe₂", "family": "amorphous insulators on monolayer channels", "design": {"channel": "MoTe2", "host": "Al", "guest": "Hf", "share": 0.1, "nitrogen": 0}, "what": "one periodic stack of amorphous Al₀.₉Hf₀.₁O₁.₅₅ and monolayer MoTe₂, with two interfaces", "formula": "Al58Hf6Mo12H8O103Te24", "method": "A stack is periodic, with one perfect trigonal prismatic sheet of 12 formula units between the two faces of a film of the insulator. The film was melted and quenched alone by the learned potential PET-MAD, with every mass set to 25 u, and four hydrogens on each face, which extra anions balance (two H₂O in an oxide). Restraints kept it within 21 Å, the anions apart, and each hydrogen on an anion near its face. That potential, with D3's dispersion, laid the sheet on the film and set the stack's height. Then r²SCAN+rVV10 relaxed its atoms for up to about eight steps at Γ, and r²SCAN at one other k-point lined up the sheet and the film's middle by the potentials at their atoms. The insulator's edges are medians over 6 cells of the glass alone, which PET-MAD quenched and r²SCAN relaxed. They are from PBE0 with 1/ε∞ of exact exchange, in one snapshot of PET-MAD's zero-point and 300 K vibrations. The sheet is cut from the 2H crystal, as r²SCAN+rVV10 relaxes that. Its edges are the free sheet's in HSE06, each moved as spin–orbit coupling moves r²SCAN's. The code is our DFT code, but for the crystal, the spin–orbit shifts and the glass's ε∞, which are VASP's.", "check_against_measurements": {"summary": "This method failed its check, against 20 barriers for holes by photoemission on MoS₂ and WS₂ of one or more layers. A change of insulator was 1.31 eV off (root mean square), where 0.5 was allowed and predicting no change gives 1.28. The values were 1.0 eV off, and the worst, one each of TiO₂ and ZnO, 2.5 eV. Three changes of channel on silica were 0.95 eV off, against 0.57. Six conduction edges by internal photoemission were from 0.4 eV too low to 1.4 eV too high. These figures are from before hydrogen was tethered to the anions in the melt. The channel's gap, which the barrier for electrons subtracts, is unchecked, as are the density, the permittivity and the bonds.", "properties": {}}, "caveats": ["The barriers rest on the dipoles of the film's faces, which the potential and the assumed amount of hydrogen set, and the standard errors leave that out. The potential feels no long-range field, and nothing keeps a film unpolarised. So a stack's barriers are for the film's middle, between faces whose own can differ by 2 eV. An insulator that is grown on a sheet may meet it quite differently, and its screening of the sheet's gap isn't included.", "A stack has a gap if r²SCAN gives it over 0.3 eV at its one k-point. The others are averaged in, and the mean is unsound if they are the majority.", "By our own rule, a cell is partly crystallised if its cations' strongest Bragg peak is over half a perfect crystal's. Glassy ones have 0.15 to 0.4 of it, and some lie between.", "The hybrid's gaps of these glasses can miss those of real films by about 2 eV either way. Silica's is 9.9 eV against a measured 8.9 (Afanas'ev and Stesmans, 2000).", "The quick quench leaves defects in some films, such as molecules of water, or silicon with under four anions."], "this_stack": {"electron_barrier_ev": 1.803, "hole_barrier_ev": 3.931, "r2scan_gap_at_one_k_point_ev": 1.519}, "mean_of_all_stacks": {"electron_barrier_ev": 1.473, "hole_barrier_ev": 4.26, "percent_with_a_gap": 100.0}, "partly_crystallised": false, "strongest_bragg_peak_of_the_cations": 0.261, "closest_pair_across_without_hydrogen": {"atoms": "Te–O", "angstrom": 3.05}, "hydrogens_on_no_anion": 0, "oxygens_with_two_or_more_hydrogens": 0, "quench_ps": 15.0, "structure_from_learned_potential": {"lattice_angstrom": [[12.271, 0.0, 0.0], [-6.135, 10.627, 0.0], [0.0, 0.0, 26.678]], "sites_fractional": [["Mo", 0.186, 0.7032, 0.0653], ["Te", 0.8527, 0.373, 0.9996], ["Te", 0.8532, 0.3716, 0.1326], ["Mo", 0.353, 0.0367, 0.0653], ["Te", 0.0191, 0.703, 0.9982], ["Te", 0.021, 0.7061, 0.133], ["Mo", 0.1872, 0.2039, 0.0648], ["Te", 0.8521, 0.8696, 0.9978], ["Te", 0.8533, 0.8702, 0.1327], ["Mo", 0.3532, 0.5364, 0.0647], ["Te", 0.019, 0.2038, 0.9977], ["Te", 0.0206, 0.2041, 0.1313], ["Mo", 0.52, 0.8701, 0.065], ["Te", 0.1862, 0.5368, 0.9978], ["Te", 0.1874, 0.5372, 0.1323], ["Mo", 0.5202, 0.3702, 0.0657], ["Te", 0.1867, 0.0366, 0.9977], ["Te", 0.1857, 0.0366, 0.1326], ["Mo", 0.6864, 0.7037, 0.0655], ["Te", 0.3541, 0.3697, 0.9976], ["Te", 0.3526, 0.3701, 0.1324], ["Mo", 0.8525, 0.0366, 0.065], ["Te", 0.5201, 0.7034, 0.9979], ["Te", 0.5188, 0.7028, 0.1323], ["Mo", 0.6865, 0.2033, 0.0656], ["Te", 0.3528, 0.8696, 0.998], ["Te", 0.3531, 0.8699, 0.1323], ["Mo", 0.8536, 0.5393, 0.0665], ["Te", 0.5205, 0.2034, 0.9981], ["Te", 0.5195, 0.2028, 0.1328], ["Mo", 0.0196, 0.8708, 0.065], ["Te", 0.6868, 0.5368, 0.9986], ["Te", 0.686, 0.5376, 0.1336], ["Mo", 0.0201, 0.3716, 0.0652], ["Te", 0.6863, 0.0373, 0.9977], ["Te", 0.6871, 0.0366, 0.1327], ["O", 0.9304, 0.8418, 0.4819], ["O", 0.8639, 0.9974, 0.4172], ["O", 0.5453, 0.6537, 0.5958], ["Al", 0.6901, 0.931, 0.4177], ["O", 0.2655, 0.9915, 0.3257], ["O", 0.6106, 0.3775, 0.3585], ["O", 0.0601, 0.6653, 0.5388], ["O", 0.8872, 0.569, 0.3701], ["O", 0.1943, 0.1518, 0.2773], ["O", 0.9088, 0.3244, 0.5757], ["Al", 0.9536, 0.4444, 0.2693], ["O", 0.7294, 0.6421, 0.5435], ["Al", 0.9679, 0.5841, 0.6791], ["O", 0.1475, 0.3731, 0.7012], ["O", 0.6506, 0.7039, 0.7467], ["O", 0.732, 0.4736, 0.6211], ["O", 0.6233, 0.2284, 0.548], ["Al", 0.9768, 0.4961, 0.5561], ["Al", 0.1049, 0.6164, 0.7824], ["Al", 0.1008, 0.4115, 0.3655], ["O", 0.95, 0.8227, 0.3888], ["O", 0.9377, 0.8269, 0.739], ["O", 0.7387, 0.6125, 0.8045], ["O", 0.0306, 0.4735, 0.3273], ["O", 0.3676, 0.4382, 0.5516], ["Al", 0.723, 0.4999, 0.5593], ["O", 0.7261, 0.6154, 0.316], ["O", 0.1261, 0.1161, 0.8212], ["Al", 0.2161, 0.0427, 0.7029], ["O", 0.8998, 0.1618, 0.6527], ["Al", 0.1928, 0.5309, 0.4677], ["O", 0.3862, 0.662, 0.3201], ["Al", 0.5331, 0.1643, 0.8004], ["O", 0.8546, 0.9091, 0.8058], ["Al", 0.7743, 0.4276, 0.3434], ["O", 0.5389, 0.4285, 0.7571], ["O", 0.5213, 0.641, 0.4931], ["O", 0.5836, 0.0707, 0.8364], ["Al", 0.2339, 0.8359, 0.3093], ["Al", 0.3803, 0.5257, 0.3346], ["O", 0.9495, 0.5451, 0.8046], ["Al", 0.8619, 0.7954, 0.5438], ["Al", 0.8001, 0.7633, 0.7731], ["O", 0.3919, 0.1074, 0.5438], ["O", 0.3075, 0.5479, 0.631], ["O", 0.5637, 0.122, 0.3447], ["Al", 0.0866, 0.159, 0.5567], ["Al", 0.3824, 0.6513, 0.796], ["O", 0.4584, 0.8161, 0.5699], ["O", 0.3601, 0.865, 0.3536], ["O", 0.995, 0.8754, 0.2801], ["O", 0.5645, 0.4187, 0.5371], ["O", 0.472, 0.7517, 0.4199], ["O", 0.8173, 0.4744, 0.71], ["O", 0.0856, 0.7251, 0.329], ["O", 0.0807, 0.0148, 0.6703], ["O", 0.6891, 0.2982, 0.8076], ["O", 0.8416, 0.1208, 0.3255], ["Al", 0.6862, 0.7836, 0.6192], ["Al", 0.549, 0.963, 0.7861], ["O", 0.7791, 0.8736, 0.5659], ["Al", 0.8529, 0.8507, 0.428], ["O", 0.5276, 0.0698, 0.7465], ["Hf", 0.5237, 0.0407, 0.5578], ["Al", 0.9395, 0.1101, 0.3709], ["O", 0.7172, 0.089, 0.4059], ["O", 0.6124, 0.2873, 0.462], ["O", 0.8052, 0.2656, 0.8963], ["O", 0.1291, 0.2769, 0.5102], ["O", 0.0701, 0.4577, 0.5124], ["Al", 0.0286, 0.0313, 0.2717], ["O", 0.6691, 0.9225, 0.4854], ["O", 0.4033, 0.3891, 0.6568], ["O", 0.1653, 0.0187, 0.4147], ["O", 0.9674, 0.0804, 0.7418], ["Al", 0.4526, 0.7916, 0.3582], ["O", 0.9904, 0.2655, 0.3955], ["Al", 0.2906, 0.3651, 0.4953], ["O", 0.3589, 0.2668, 0.4771], ["Al", 0.5804, 0.7813, 0.7189], ["Al", 0.405, 0.0263, 0.3605], ["O", 0.6118, 0.9062, 0.3525], ["O", 0.1553, 0.2569, 0.6114], ["O", 0.4253, 0.1286, 0.4098], ["O", 0.0888, 0.7259, 0.4309], ["Al", 0.5931, 0.2456, 0.3968], ["Al", 0.1738, 0.0602, 0.3474], ["Al", 0.2802, 0.2912, 0.3117], ["O", 0.2733, 0.691, 0.4871], ["O", 0.5402, 0.2686, 0.6897], ["Al", 0.6971, 0.3625, 0.6647], ["O", 0.9419, 0.2978, 0.2441], ["O", 0.4196, 0.6635, 0.7304], ["Hf", 0.468, 0.7955, 0.4973], ["O", 0.4815, 0.0057, 0.6313], ["O", 0.0406, 0.5564, 0.2248], ["Al", 0.804, 0.1974, 0.6161], ["O", 0.4699, 0.593, 0.8223], ["Hf", 0.2368, 0.5611, 0.6993], ["Al", 0.8511, 0.1336, 0.2602], ["Al", 0.6746, 0.0678, 0.3377], ["Al", 0.5404, 0.5584, 0.5444], ["Al", 0.571, 0.5671, 0.7861], ["Al", 0.5795, 0.4941, 0.3361], ["Al", 0.2296, 0.9911, 0.5484], ["Hf", 0.7803, 0.4782, 0.7834], ["O", 0.3181, 0.7459, 0.6591], ["O", 0.4307, 0.4289, 0.3001], ["O", 0.2217, 0.3944, 0.3355], ["O", 0.405, 0.1701, 0.8189], ["Hf", 0.0561, 0.1947, 0.6792], ["Al", 0.7447, 0.1977, 0.8398], ["O", 0.8263, 0.1463, 0.8058], ["O", 0.2199, 0.5696, 0.7856], ["O", 0.9277, 0.1221, 0.5402], ["Al", 0.4951, 0.2612, 0.5143], ["O", 0.655, 0.9255, 0.7563], ["O", 0.4691, 0.9548, 0.4925], ["Al", 0.3079, 0.1639, 0.4262], ["O", 0.287, 0.4686, 0.4515], ["Al", 0.1632, 0.743, 0.4902], ["O", 0.0836, 0.5807, 0.7167], ["O", 0.5002, 0.5463, 0.3794], ["O", 0.7025, 0.0683, 0.5744], ["Al", 0.0719, 0.8649, 0.4433], ["O", 0.1979, 0.7767, 0.7969], ["Al", 0.3089, 0.4058, 0.6144], ["Al", 0.2673, 0.1378, 0.7925], ["O", 0.8026, 0.4084, 0.2823], ["O", 0.6848, 0.0799, 0.2647], ["O", 0.8279, 0.4647, 0.5261], ["O", 0.6988, 0.2198, 0.6562], ["O", 0.1348, 0.0544, 0.55], ["Al", 0.5198, 0.1134, 0.6822], ["Hf", 0.9113, 0.7259, 0.3257], ["O", 0.2682, 0.8007, 0.251], ["O", 0.3286, 0.0056, 0.6861], ["O", 0.1856, 0.8961, 0.4939], ["O", 0.288, 0.2193, 0.3674], ["O", 0.1644, 0.9862, 0.7657], ["O", 0.5809, 0.8157, 0.6564], ["Al", 0.012, 0.977, 0.7732], ["Al", 0.7394, 0.3107, 0.5028], ["Al", 0.0474, 0.6106, 0.379], ["O", 0.9655, 0.807, 0.5904], ["O", 0.8479, 0.2645, 0.4808], ["O", 0.4193, 0.8155, 0.8049], ["O", 0.7981, 0.8008, 0.6608], ["Al", 0.4344, 0.7124, 0.6208], ["O", 0.0299, 0.0624, 0.3395], ["O", 0.929, 0.0621, 0.2376], ["O", 0.6945, 0.7737, 0.4162], ["Al", 0.4434, 0.3343, 0.7073], ["O", 0.7678, 0.3146, 0.3869], ["Al", 0.9812, 0.2878, 0.5222], ["Al", 0.7707, 0.9979, 0.5375], ["O", 0.1233, 0.5311, 0.4094], ["O", 0.0003, 0.5626, 0.6178], ["Al", 0.839, 0.2408, 0.4165], ["Al", 0.8225, 0.0231, 0.7758], ["Al", 0.0587, 0.7352, 0.5988], ["O", 0.2201, 0.8757, 0.5953], ["Al", 0.3224, 0.8871, 0.645], ["Al", 0.9549, 0.8437, 0.6659], ["O", 0.0274, 0.7459, 0.668], ["O", 0.2963, 0.202, 0.7295], ["Al", 0.5407, 0.6537, 0.4288], ["H", 0.1142, 0.6352, 0.2342], ["H", 0.6378, 0.1081, 0.2453], ["H", 0.0029, 0.313, 0.218], ["H", 0.3261, 0.7694, 0.2506], ["H", 0.1058, 0.1759, 0.8352], ["H", 0.3312, 0.8109, 0.8033], ["H", 0.8851, 0.2747, 0.9051], ["H", 0.1784, 0.8414, 0.7872]]}, "structure_after_r2scan": {"lattice_angstrom": [[12.271, 0.0, 0.0], [-6.135, 10.627, 0.0], [0.0, 0.0, 26.678]], "sites_fractional": [["Mo", 0.2379, 0.7526, 0.0641], ["Te", 0.9072, 0.4234, 0.9976], ["Te", 0.9029, 0.4202, 0.1295], ["Mo", 0.4062, 0.0889, 0.0634], ["Te", 0.0733, 0.7543, 0.9959], ["Te", 0.0728, 0.7554, 0.1318], ["Mo", 0.2388, 0.2532, 0.0638], ["Te", 0.9058, 0.9203, 0.9964], ["Te", 0.9057, 0.9186, 0.13], ["Mo", 0.4057, 0.5883, 0.0634], ["Te", 0.0725, 0.2547, 0.9965], ["Te", 0.073, 0.2544, 0.1311], ["Mo", 0.5739, 0.9201, 0.0636], ["Te", 0.2389, 0.5875, 0.9961], ["Te", 0.2402, 0.5876, 0.1319], ["Mo", 0.5743, 0.4204, 0.0635], ["Te", 0.2398, 0.0882, 0.9957], ["Te", 0.2393, 0.0869, 0.1313], ["Mo", 0.7371, 0.7519, 0.0632], ["Te", 0.4062, 0.4205, 0.9966], ["Te", 0.4066, 0.4209, 0.1306], ["Mo", 0.9061, 0.0876, 0.0638], ["Te", 0.5718, 0.7536, 0.9956], ["Te", 0.5723, 0.7534, 0.1313], ["Mo", 0.737, 0.2518, 0.0627], ["Te", 0.4058, 0.9202, 0.9968], ["Te", 0.4067, 0.9213, 0.1305], ["Mo", 0.9062, 0.5909, 0.0639], ["Te", 0.5725, 0.2537, 0.9952], ["Te", 0.573, 0.2536, 0.1312], ["Mo", 0.0745, 0.9209, 0.0631], ["Te", 0.7393, 0.5871, 0.9957], ["Te", 0.7387, 0.5877, 0.1317], ["Mo", 0.0745, 0.4223, 0.0642], ["Te", 0.7391, 0.0858, 0.9958], ["Te", 0.7401, 0.0877, 0.1308], ["O", 0.9186, 0.8306, 0.4821], ["O", 0.8526, 0.9857, 0.4165], ["O", 0.534, 0.6412, 0.5969], ["Al", 0.6792, 0.9201, 0.4179], ["O", 0.2546, 0.9807, 0.3268], ["O", 0.6015, 0.3675, 0.3586], ["O", 0.0485, 0.6542, 0.5391], ["O", 0.8779, 0.5595, 0.3725], ["O", 0.1844, 0.1395, 0.278], ["O", 0.898, 0.3134, 0.5761], ["Al", 0.9481, 0.4409, 0.2684], ["O", 0.7183, 0.631, 0.5445], ["Al", 0.9556, 0.5723, 0.6795], ["O", 0.1361, 0.362, 0.7017], ["O", 0.6404, 0.6931, 0.7482], ["O", 0.7179, 0.4597, 0.6213], ["O", 0.6133, 0.2179, 0.5483], ["Al", 0.9656, 0.4852, 0.5563], ["Al", 0.0922, 0.6037, 0.7826], ["Al", 0.0893, 0.4001, 0.3654], ["O", 0.9393, 0.8106, 0.3889], ["O", 0.9264, 0.8161, 0.7397], ["O", 0.7284, 0.6016, 0.8059], ["O", 0.0182, 0.4621, 0.328], ["O", 0.3562, 0.4262, 0.5526], ["Al", 0.7114, 0.4883, 0.5596], ["O", 0.716, 0.6059, 0.3182], ["O", 0.113, 0.1035, 0.8217], ["Al", 0.2048, 0.0319, 0.7037], ["O", 0.8889, 0.1502, 0.6526], ["Al", 0.1824, 0.5202, 0.4681], ["O", 0.375, 0.6486, 0.3221], ["Al", 0.5212, 0.1526, 0.8007], ["O", 0.8446, 0.8981, 0.8071], ["Al", 0.7664, 0.4207, 0.3436], ["O", 0.5325, 0.4179, 0.757], ["O", 0.5107, 0.6308, 0.4941], ["O", 0.573, 0.0615, 0.8371], ["Al", 0.2232, 0.8263, 0.3086], ["Al", 0.3687, 0.5122, 0.3359], ["O", 0.9362, 0.5328, 0.8037], ["Al", 0.8506, 0.7845, 0.544], ["Al", 0.7898, 0.7521, 0.7747], ["O", 0.3815, 0.0966, 0.5441], ["O", 0.2964, 0.536, 0.632], ["O", 0.5529, 0.1109, 0.3454], ["Al", 0.0755, 0.1484, 0.5572], ["Al", 0.371, 0.6387, 0.7966], ["O", 0.4465, 0.8027, 0.5705], ["O", 0.3506, 0.8549, 0.3528], ["O", 0.9869, 0.8672, 0.282], ["O", 0.5532, 0.4075, 0.537], ["O", 0.4609, 0.7413, 0.4206], ["O", 0.8052, 0.4627, 0.7103], ["O", 0.0762, 0.713, 0.3289], ["O", 0.0691, 0.004, 0.6712], ["O", 0.6772, 0.2856, 0.8045], ["O", 0.8297, 0.1111, 0.3249], ["Al", 0.6745, 0.7718, 0.6198], ["Al", 0.5385, 0.9521, 0.7877], ["O", 0.7669, 0.862, 0.5664], ["Al", 0.8418, 0.8391, 0.4275], ["O", 0.5152, 0.0563, 0.747], ["Hf", 0.5127, 0.0303, 0.5582], ["Al", 0.9271, 0.0995, 0.3704], ["O", 0.7067, 0.0783, 0.4062], ["O", 0.6021, 0.2769, 0.4619], ["O", 0.7912, 0.2782, 0.8933], ["O", 0.1184, 0.2671, 0.5111], ["O", 0.059, 0.447, 0.5127], ["Al", 0.0185, 0.0223, 0.2716], ["O", 0.6586, 0.9126, 0.4858], ["O", 0.3912, 0.3772, 0.658], ["O", 0.1533, 0.0072, 0.4151], ["O", 0.9546, 0.0689, 0.7426], ["Al", 0.4419, 0.7803, 0.3583], ["O", 0.9787, 0.2544, 0.3956], ["Al", 0.2801, 0.3542, 0.4959], ["O", 0.3473, 0.2554, 0.4775], ["Al", 0.5704, 0.7702, 0.72], ["Al", 0.394, 0.0155, 0.3609], ["O", 0.6012, 0.895, 0.3529], ["O", 0.1438, 0.2456, 0.6123], ["O", 0.4145, 0.1182, 0.4102], ["O", 0.0798, 0.7159, 0.4311], ["Al", 0.5829, 0.235, 0.3964], ["Al", 0.1609, 0.0479, 0.3472], ["Al", 0.2697, 0.2793, 0.3117], ["O", 0.2621, 0.6801, 0.4879], ["O", 0.5277, 0.2553, 0.6898], ["Al", 0.685, 0.3501, 0.6653], ["O", 0.9277, 0.2899, 0.2438], ["O", 0.4094, 0.6516, 0.731], ["Hf", 0.4569, 0.7845, 0.4979], ["O", 0.4698, 0.9936, 0.6318], ["O", 0.0451, 0.5498, 0.225], ["Al", 0.7928, 0.1864, 0.6163], ["O", 0.4564, 0.5768, 0.8221], ["Hf", 0.2256, 0.5508, 0.7002], ["Al", 0.8385, 0.1247, 0.259], ["Al", 0.6633, 0.0567, 0.3374], ["Al", 0.5293, 0.5473, 0.5451], ["Al", 0.5612, 0.5548, 0.7869], ["Al", 0.5689, 0.4832, 0.3366], ["Al", 0.2188, 0.9804, 0.5488], ["Hf", 0.7669, 0.466, 0.7835], ["O", 0.3064, 0.7342, 0.6599], ["O", 0.4202, 0.4175, 0.3009], ["O", 0.2099, 0.3814, 0.3359], ["O", 0.3932, 0.1581, 0.8195], ["Hf", 0.0443, 0.1835, 0.6801], ["Al", 0.734, 0.1904, 0.8403], ["O", 0.8153, 0.1339, 0.809], ["O", 0.2087, 0.5588, 0.7858], ["O", 0.9165, 0.111, 0.5405], ["Al", 0.4843, 0.2499, 0.5141], ["O", 0.6444, 0.9141, 0.7578], ["O", 0.4592, 0.9446, 0.4932], ["Al", 0.2961, 0.1523, 0.4263], ["O", 0.2774, 0.4584, 0.4525], ["Al", 0.152, 0.7323, 0.4906], ["O", 0.0712, 0.5684, 0.7169], ["O", 0.4893, 0.5338, 0.3807], ["O", 0.6912, 0.0571, 0.5747], ["Al", 0.0606, 0.8535, 0.4431], ["O", 0.1864, 0.7642, 0.7969], ["Al", 0.2973, 0.394, 0.6154], ["Al", 0.2551, 0.1262, 0.7938], ["O", 0.8008, 0.4166, 0.2819], ["O", 0.6713, 0.0683, 0.265], ["O", 0.8165, 0.4535, 0.5266], ["O", 0.6881, 0.2082, 0.6567], ["O", 0.1252, 0.0449, 0.5512], ["Al", 0.5074, 0.1004, 0.6829], ["Hf", 0.9019, 0.7136, 0.3254], ["O", 0.2537, 0.7957, 0.2491], ["O", 0.3169, 0.9946, 0.6864], ["O", 0.1739, 0.885, 0.4945], ["O", 0.2756, 0.2075, 0.3678], ["O", 0.1529, 0.9751, 0.7663], ["O", 0.5694, 0.8035, 0.6574], ["Al", 0.0007, 0.9665, 0.774], ["Al", 0.7285, 0.2999, 0.5028], ["Al", 0.0377, 0.5995, 0.3792], ["O", 0.9543, 0.7961, 0.5906], ["O", 0.8368, 0.2539, 0.4808], ["O", 0.4085, 0.8034, 0.8056], ["O", 0.7869, 0.7894, 0.6612], ["Al", 0.423, 0.7, 0.6217], ["O", 0.0187, 0.0534, 0.3396], ["O", 0.9209, 0.0565, 0.238], ["O", 0.6827, 0.7628, 0.4171], ["Al", 0.4327, 0.3224, 0.7082], ["O", 0.7575, 0.3037, 0.3857], ["Al", 0.97, 0.277, 0.5224], ["Al", 0.7593, 0.9867, 0.5378], ["O", 0.1135, 0.52, 0.4097], ["O", 0.9885, 0.5513, 0.6181], ["Al", 0.8277, 0.2305, 0.4163], ["Al", 0.8115, 0.0122, 0.778], ["Al", 0.0469, 0.7238, 0.5991], ["O", 0.2091, 0.8641, 0.5955], ["Al", 0.3104, 0.8754, 0.6457], ["Al", 0.9436, 0.8326, 0.6667], ["O", 0.0155, 0.7343, 0.6684], ["O", 0.2854, 0.191, 0.7307], ["Al", 0.529, 0.6423, 0.4296], ["H", 0.1172, 0.6298, 0.2342], ["H", 0.6245, 0.0948, 0.2444], ["H", 0.9874, 0.3043, 0.217], ["H", 0.3359, 0.8101, 0.2406], ["H", 0.0913, 0.1603, 0.8376], ["H", 0.3202, 0.7983, 0.8039], ["H", 0.871, 0.2959, 0.9065], ["H", 0.1669, 0.8293, 0.7882]]}, "definitions": "The barrier for holes is the channel's valence edge less the insulator's, and that for electrons is the insulator's conduction edge less the channel's. By our own rule, the glass's valence edge passes over one filled level for every 20 anions, which in oxides usually puts it 0.2 to 0.7 eV under the highest, and with nitrogen can put it further. Its conduction edge passes over up to as many empty levels that are spread over fewer than ten atoms.", "run_times": ["r²SCAN and HSE06 on the channel in our DFT code, 2 runs (3 to 12 atoms): 17 to 235 s each on 16 vCPUs (AMD EPYC, Intel Xeon).", "melt, quench and vibrations of the glass with PET-MAD, 6 runs (120 atoms): 1,011 to 3,952 s each on 4 vCPUs (AMD EPYC, Intel Xeon).", "r²SCAN relaxation of the glass in our DFT code, 6 runs (120 atoms): 106 to 282 s each on 16 vCPUs (AMD EPYC, Intel Xeon).", "levels of the glass in our DFT code, once with HSE06 and twice with dielectric-dependent PBE0, 6 runs (120 atoms): 231 to 403 s each on 16 vCPUs (AMD EPYC, Intel Xeon).", "melt and quench of the film with PET-MAD, 16 runs (175 atoms): 2,437 to 3,177 s each on 4 vCPUs (AMD EPYC).", "relaxation of the sheet on the film with PET-MAD and D3, 16 runs (211 atoms): 517 to 1,259 s each on 4 vCPUs (AMD EPYC).", "r²SCAN+rVV10 relaxation of the stack in our DFT code, 16 runs (211 atoms): 103 to 193 s each on 16 vCPUs (AMD EPYC, Intel Xeon)."]}